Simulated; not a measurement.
{"formula": "C15H10AgN5O4", "space_group": "P2_1", "property": "Bader charges", "method": {"name": "r²SCAN+rVV10, with Bader's analysis of the density", "program": "our DFT code", "known_error": "In our tests on over 100 crystals, our DFT code's and VASP's mean charges of an element differed by 0.01 e in the median, and by about 0.3 e at most, in perchlorates, where our DFT code's match a calculation with all the electrons."}, "notes": ["Sites are numbered by element in the order of the structure's list, and are given only where an element's atoms differ by 0.05 e or more.", "A Bader charge is not an oxidation state: in a salt it's usually smaller, and in an alloy it also counts how the atoms share the space.", "Our own script averages the atoms' charges, and gives any maximum of the density on a bond between two like atoms of a non-metal or metalloid to those atoms.", "The remaining notes are on the crystal's structure and ground state.", "r²SCAN+rVV10 puts Cu's and Ag's filled d levels too high, so such a compound's gap is typically 0.6 to 1.1 eV too narrow, and can close."], "structure": {"cell": {"a": 3.624, "b": 11.996, "c": 16.718, "beta": 90.44}, "sites": [["Ag", "2a", 0.0961, 0.0052, 0.2356], ["C", "2a", 0.0532, 0.8131, 0.4241], ["C", "2a", 0.1113, 0.8579, 0.4994], ["C", "2a", 0.1315, 0.5025, 0.082], ["C", "2a", 0.1542, 0.7027, 0.4068], ["C", "2a", 0.1791, 0.5632, 0.2975], ["C", "2a", 0.1844, 0.4764, 0.1633], ["C", "2a", 0.2239, 0.4276, 0.0225], ["C", "2a", 0.2695, 0.7952, 0.5603], ["C", "2a", 0.3214, 0.6387, 0.4667], ["C", "2a", 0.3347, 0.3733, 0.1839], ["C", "2a", 0.3767, 0.3249, 0.0416], ["C", "2a", 0.3734, 0.6857, 0.5426], ["C", "2a", 0.4098, 0.696, 0.856], ["C", "2a", 0.4311, 0.2995, 0.1224], ["C", "2a", 0.4634, 0.1199, 0.3964], ["O", "2a", 0.3086, 0.8736, 0.1408], ["O", "2a", 0.345, 0.3336, 0.7562], ["O", "2a", 0.3431, 0.4898, 0.3343], ["O", "2a", 0.3743, 0.2209, 0.8582], ["N", "2a", 0.0778, 0.6641, 0.3303], ["N", "2a", 0.0785, 0.5567, 0.2183], ["N", "2a", 0.2843, 0.6109, 0.8374], ["N", "2a", 0.3332, 0.0667, 0.3459], ["N", "2a", 0.4701, 0.3089, 0.8251], ["H", "2a", 0.016, 0.5831, 0.0665], ["H", "2a", 0.0291, 0.943, 0.5115], ["H", "2a", 0.0576, 0.2199, 0.7056], ["H", "2a", 0.0577, 0.1232, 0.806], ["H", "2a", 0.0758, 0.3632, 0.6223], ["H", "2a", 0.1793, 0.4496, 0.9604], ["H", "2a", 0.3161, 0.8307, 0.619], ["H", "2a", 0.3787, 0.3516, 0.2458], ["H", "2a", 0.4114, 0.5549, 0.454], ["H", "2a", 0.4558, 0.2669, -0.0048]], "relaxed_in": "r²SCAN+rVV10", "starting_structure": "a measured one from the Crystallography Open Database"}, "values": {"mean_charges_e": {"Ag": 0.76, "C": 0.33, "O": -0.74, "N": -0.89, "H": 0.17}, "charges_of_unlike_sites_e": {"C1": -0.02, "C2": 0.0, "C3": -0.02, "C4": 0.44, "C5": 2.0, "C6": 0.43, "C7": 0.01, "C8": 0.0, "C9": 0.01, "C10": 0.01, "C11": 0.0, "C12": 0.1, "C13": 0.93, "C14": 0.1, "C15": 0.94, "O1": -0.55, "O2": -0.61, "O3": -1.25, "O4": -0.55, "N1": -1.33, "N2": -1.33, "N3": -1.34, "N4": -1.34, "N5": 0.88, "H1": 0.08, "H2": 0.07, "H3": 0.49, "H4": 0.49, "H5": 0.08, "H6": 0.09, "H7": 0.11, "H8": 0.11, "H9": 0.13, "H10": 0.11}, "mean_basin_volumes_Å3": {"Ag": 19.9, "C": 9.8, "O": 15.3, "N": 14.2, "H": 5.5}}, "ground_state": {"method": "r²SCAN+rVV10", "program": "our DFT code", "energy_above_hull_meV_per_atom": 354, "magnetic_order": "none"}, "notes_on_the_results": {"notes": ["The basins leave out 3% of the cell, where the density is under 0.001 electrons per bohr³."]}, "run_times": {"this_property": ["Our DFT code, r²SCAN+rVV10 single point with Bader charges (70 atoms, 60 k-points): 56 s on 16 vCPUs (AMD EPYC)."]}}